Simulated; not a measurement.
{"formula": "InGaAs2", "space_group": "R3m", "property": "band gap", "method": {"name": "HSE06, without phonons or spin–orbit coupling, but for the values that name the coupling", "program": "dft"}, "notes": ["The change that spin–orbit coupling makes to the gap is from HSE06 made self-consistent with it.", "In our tests on 16 gaps under 4 eV, HSE06 with the coupling was 0.2 eV narrower than measured on average, and it can be 1 eV narrower in an ionic crystal."], "caution": "The crystal's structure or ground state is in some doubt; see the notes after the results.", "structure": {"cell": {"a": 4.147, "c": 20.384}, "sites": [["In", "3a", 0, 0, 0], ["Ga", "3a", 0, 0, 0.4995], ["As", "3a", 0, 0, 0.1291], ["As", "3a", 0, 0, 0.619]], "relaxed_in": "r²SCAN+rVV10", "starting_structure": "a calculated one from the Alexandria database"}, "values": {"band_gap_eV": 0.5, "gap_type": "direct", "valence_top_at": "Γ", "conduction_bottom_at": "Γ", "least_direct_gap_eV": 0.5, "band_gap_with_spin_orbit_eV": 0.37, "least_direct_gap_with_spin_orbit_eV": 0.37}, "measured": ["Measured on Ga0.5In0.5As (alloy, F-43m): band gap 0.75 eV.", "Measured on Ga0.5In0.5As (alloy, F-43m): band gap 0.81 eV.", "Measured on Ga0.5In0.5As (alloy, F-43m): band gap 0.72 eV (polycrystal, 300 K, direct, n = 5e16 to 2.5e18 cm-3, photoconductivity)."], "ground_state": {"method": "r²SCAN+rVV10", "program": "dft", "energy_above_hull_meV_per_atom": 34, "band_gap_eV": 0.16, "magnetic_order": "none"}, "notes_on_the_results": {"notes": ["The remaining notes are on the crystal's structure and ground state.", "Another structure of this formula, one from Alexandria in space group I-42d, lies 25 meV per atom below the crystal."], "on_the_method": {"known_error": "In our tests on 27 semiconductors to which it gave under 1 eV, HSE06 missed the measured gap by 0.2 eV on average."}}, "run_times": {"this_property": ["HSE06 single point with band energies, 2 runs (4 atoms, 196 k-points): 16 s (bands at 3 k-points) and 24 s (bands at 2 k-points) on 16 vCPUs (AMD EPYC).", "r²SCAN+SOC single point with band energies (4 atoms, 108 k-points, with a search for the band edges over many further k-points): 5 s on 16 vCPUs (AMD EPYC).", "HSE06+SOC single point (4 atoms, 196 k-points): 65 s on 16 vCPUs (AMD EPYC).", "HSE06+SOC single point with band energies, 2 runs (4 atoms, 196 k-points, bands at 3 k-points): 2.2 to 2.4 min each on 16 vCPUs (AMD EPYC).", "r²SCAN single point, 2 runs (4 atoms): 4 s (108 k-points) and 6 s (392 k-points) on 4 vCPUs (AMD EPYC).", "r²SCAN single point with band energies, 4 runs (4 atoms, 256 k-points): from 5 s (bands at 12 k-points) to 13 s (bands at 150 k-points) on 4 vCPUs (AMD EPYC), summing to 31 s.", "Together these used 1.8 vCPU-hours."]}}